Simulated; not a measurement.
{"formula": "Na2BaNpF8", "space_group": "I-4m2", "property": "magnetic ground state among collinear orders", "method": {"name": "r²SCAN", "program": "dft", "known_error": "On compounds of Ce, Yb and the actinides in our tests, it told rightly whether a magnet has a net moment or is an antiferromagnet in 29 of 41, and gave moments to 30 of 43 that have no magnetic order."}, "notes": ["The moments are spins alone, and a site's is that within a sphere whose radius is about 0.4 of its atom's shortest bond.", "The values with spin–orbit coupling rest on a further run, with no atom moved and the spins started along c. All the others leave it out. A small change in an actinide's spin doesn't show that the coupling matters little.", "A partly filled 5f shell has several states in r²SCAN, and a calculation can end in one that is up to 0.1 eV per atom above the lowest, with another gap and another ranking of the magnetic orders.", "The moments on neptunium are the spins alone, without the orbital moment, which opposes the spin and is usually as large or larger. The real moments on neptunium, and their order, may be quite different, or they may vanish.", "r²SCAN puts the filled 5f levels of neptunium too high and the empty ones too low, so the real gap may be much wider than r²SCAN's, as it was by 1.5 to 2 eV in our tests of three dioxides.", "With spin–orbit coupling a gap in r²SCAN is usually too narrow, so it needn't be nearer the real one than the gap without."], "caution": "Some of these results are doubtful; see the notes after them.", "values": {"magnetic_order": "ferromagnetic", "kind_of_order_is_decided_in_this_method": false, "net_moment_μB_per_formula_unit": 3.0, "magnetisation_T": 0.19, "site_moments_μB": {"Np": 2.65}, "with_spin_orbit": {"sizes_of_spin_moments_μB": {"Np": 2.53}, "net_spin_moment_μB_per_formula_unit": 2.88}, "without_it_on_the_same_k_points": {"sizes_of_spin_moments_μB": {"Np": 2.65}, "net_spin_moment_μB_per_formula_unit": 3.0}, "list_of_orders": [{"order": "spins opposed in all of the Np–Np pairs at 5.66 Å and half at 7.04 Å", "energy_meV_per_magnetic_atom": -0.3}, {"order": "spins opposed in none of the Np–Np pairs at 5.66 Å and all at 7.04 Å", "energy_meV_per_magnetic_atom": -0.1}, {"order": "spins opposed in half of the Np–Np pairs at 5.66 Å and half at 7.04 Å", "energy_meV_per_magnetic_atom": 0.0}, {"order": "parallel spins", "energy_meV_per_magnetic_atom": 0}]}, "structure": {"cell": {"a": 5.657, "c": 11.598}, "sites": [["Na", "2a", 0, 0, 0], ["Na", "2c", 0, 0.5, 0.25], ["Ba", "2b", 0, 0, 0.5], ["Np", "2d", 0, 0.5, 0.75], ["F", "16j", 0.2268, 0.2598, 0.863]], "relaxed_in": "r²SCAN", "starting_structure": "a calculated one from the Alexandria database"}, "ground_state": {"method": "r²SCAN", "program": "dft", "energy_above_hull_meV_per_atom": 25}, "notes_on_the_results": {"notes": ["By their coarse meshes of k-points, the list's energies can be several meV off.", "The lowest orders that were compared lie within 1 meV per magnetic atom of each other, so in this method the crystal would order only below about 10 K, if at all, unless other pairs of spins couple more strongly.", "The magnetic order is undecided, since the lowest states are too close to rank with confidence. One of them has opposed spins and no net moment, and the values are for another.", "No state is clearly lower than this one, of those found from five collinear starts. The list's distances and energies, per Np, are from rougher runs with fewer k-points, on the structure relaxed from parallel spins. With the full k-points, and relaxed only where that promised a gain, the best other state lies 0.1 meV per Np lower. That is so slight that parallel spins are shown by convention. The list leaves out the state without moments, which lies at +2876."]}}